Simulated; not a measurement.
{"formula": "KZnBe3F9", "space_group": "P-6c2", "property": "surface energy and band edges", "of": {"face": "(1 0 -1 0)", "terminations": ["ZnF2, with F at 0.54 Å beneath it as cut", "2 F, with K at 0.47 Å beneath it as cut"]}, "method": {"name": "r²SCAN on a slab", "program": "dft"}, "notes": ["The cut breaks 12.6 K–F (2.71 to 3.44 Å) and 6.3 Zn–F (2.02 Å) bonds per nm², for the two new faces together.", "The slab's two sides differ, so its energy and stress are their means, and any pair of numbers is in the order of the terminations.", "The slab is bare and stoichiometric. A learned potential (PET-OMat) chose its cut.", "The remaining notes are on the crystal's structure and ground state.", "The gap of a halide in r²SCAN is typically 25 to 35% too narrow, by our tests."], "caution": "Some of these results are doubtful; see the notes after them.", "structure": {"cell": {"a": 6.566, "c": 9.635}, "sites": [["K", "2a", 0, 0, 0], ["Zn", "2c", "1/3", "2/3", 0], ["Be", "6k", 0.4475, 0.0555, 0.25], ["F", "6k", 0.4237, 0.2833, 0.25], ["F", "12l", 0.0822, 0.4094, 0.1182]], "relaxed_in": "r²SCAN", "starting_structure": "a measured one from the Crystallography Open Database", "slab": {"atoms": 84, "thickness_A": 17.1, "surface_cell": {"a": 6.57, "b": 9.63, "gamma": 90.0}}}, "values": {"mean_surface_energy_J_per_m2": null, "ionisation_energy_eV": null, "electron_affinity_eV": null}, "ground_state": {"method": "r²SCAN", "program": "dft", "energy_above_hull_meV_per_atom": 0, "magnetic_order": "none"}, "notes_on_the_results": {"notes": ["As cut, the slab has an electric field inside, from a polar cut or from charge that passes between its sides, and it wasn't relaxed. Another termination of this face needn't have one. Such a field tilts a slab's levels, and makes its energy depend on its thickness. So its figures are unreliable, and none is given as a value."], "on_the_method": {"known_error": "None applies, since it gives no value."}}, "run_times": {"this_property": ["The learned potential PET-OMat, first guess at the structure, which DFT may not use (28 atoms): 14 s on 4 vCPUs (AMD EPYC).", "The learned potential PET-OMat, screening and relaxations of candidate slabs, 7 runs: from 96 s (at most 128 atoms, 1 face) to 8.6 min (at most 128 atoms, 9 faces) on 16 vCPUs, summing to 31 min.", "r²SCAN single point, 21 runs: from 25 s (56 atoms, 24 k-points) to 33 min (168 atoms, 25 k-points, cell with vacuum) on 16 vCPUs, summing to 83 min.", "r²SCAN single point, 5 runs (28 atoms): from 34 s (48 k-points) to 49 s (56 k-points) on 4 vCPUs (Intel Xeon), summing to 3.5 min.", "r²SCAN relaxation in a fixed cell, 5 runs (cell with vacuum): from 60 s (112 atoms, 4 k-points, 6 steps) to 2.7 min (168 atoms, 4 k-points, 8 steps) on 16 vCPUs, summing to 9.1 min.", "r²SCAN single point with band energies, 2 runs (168 atoms, 6 k-points, bands at 12 k-points, cell with vacuum): 4.2 to 6.0 min each on 16 vCPUs (Intel Xeon).", "r²SCAN single point with band energies, 2 runs (28 atoms, bands at 1 k-point): 12 s (18 k-points) and 16 s (48 k-points) on 4 vCPUs (Intel Xeon).", "HSE06 single point with band energies (28 atoms, 18 k-points, bands at 1 k-point): 26 s on 16 vCPUs (Intel Xeon).", "HSE06 single point, 2 runs (112 atoms, 4 k-points, cell with vacuum): 3.6 to 5.3 min each on 16 vCPUs (Intel Xeon).", "Together these used 38 vCPU-hours.", "These runs were for 9 cuts of its faces together."]}}